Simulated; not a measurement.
{"material": "Cu(001) on ZnO(11−20) (wurtzite structure)", "family": "metal films on oxides and halides", "design": {"metal": "Cu(001)", "substrate": "ZnO(11-20)"}, "interface": "Cu(001) on ZnO(11−20) (wurtzite structure)", "metal_structure": "fcc", "model": "A clean film on a clean face, at 0 K. It is strained to a common cell with at least six of its atoms to a layer, and never to a smaller one or a multiple of that, even where the two lattices match, so it usually meets the face at many different sites. The work of adhesion is the work to part them, or twice the metal's surface energy if that is less. The contact angle follows from it by the Young–Dupré equation.", "method": "r²SCAN+rVV10 with PAW at 450 eV, in the DFT code. The learned potential PET-MAD searched for the face's reconstruction and the film's placing, and DFT relaxed the lowest that it found, with the ceramic's lower half held and the film's outer layers rigid. There is no dipole correction. Each material's crystal and surface energy, and an insulator's band edges, were calculated once beforehand, and aren't among this design's timed runs.", "check_against_measurements": {"summary": "The work of adhesion was compared with published wetting, mostly read at second hand (Harding 1970, Ogino 1973, Li 1992, Gladkikh 2015, and others). Nearly all is of liquid drops, whose works were divided by 0.78, the median ratio of the liquids' measured tensions to the calculated surface energies. On 46 pairs, changes were 0.73 J/m² off, against 0.84 for predicting none, but changes of substrate alone were no better than predicting none, and Fe, Co and Ni on silica came out about 1 J/m² too low. So the least change is supported only for a change of metal. A single contact angle, fitted to all pairs, does better, at 0.60. Pairs that reacted in the laboratory were left out, though some are allowed here, such as Ti on MgO. The angle was not scored, and the height and the barrier are unchecked. Three pairs that were found later, on Y₂O₃ and BaTiO₃, were missed by 0.4 to 0.6 J/m², and leave those figures nearly as they are. Only 16 of the listed crystals were compared, so the rest are unchecked, as are films of Sb, Bi and compounds.", "properties": {"work of adhesion": {"bar": "missed, with an error in a change of 0.73 J/m² where at most 0.45 was allowed, and 73% of signs right where 80% were needed", "least_change_taken_as_resolved": "0.8 J/m²"}}, "failed": {"a work of adhesion's change between two substrates": "an error in a change of 0.68 J/m², against a bar of 0.45 and 0.60 for predicting no change"}}, "warnings": ["A barrier below about 1 eV may be no barrier at all, since r²SCAN's Fermi level stops near its own conduction edge, which lies up to 0.8 eV below HSE06's."], "work_of_adhesion_J_per_m2": 1.51, "work_to_part_J_per_m2": 1.51, "work_to_part_before_sides_relax_J_per_m2": 2.06, "work_to_part_by_PET_MAD_J_per_m2": 1.19, "given_back_as_sides_relax_J_per_m2": {"film": 0.16, "ceramic": 0.4}, "contact_angle_degrees": 105, "metal_surface_energy_J_per_m2": 2.02, "ceramic_surface_energy_mean_of_both_faces_J_per_m2": 1.36, "first_layer_above_highest_ceramic_atom_angstrom": 1.91, "first_layer_to_nearest_ceramic_atom": {"Cu–Zn": {"least_angstrom": 2.4, "mean_angstrom": 2.54, "film_atoms": 9, "film_atoms_near_the_least": 8, "near_means_within_angstrom": 0.35}, "Cu–O": {"least_angstrom": 2.05, "mean_angstrom": 2.53, "film_atoms": 9, "film_atoms_near_the_least": 5, "near_means_within_angstrom": 0.35}}, "in_the_top_angstrom_of_a_cell_of_the_bare_face": "2 O and 2 Zn", "area_angstrom2": 58.0, "film_principal_strains": [0.0458, -0.0273], "angle_as_laid_between_film_shortest_in_plane_bond_and_face_shortest_repeat_degrees": 47.1, "k_mesh": [4, 4, 1], "electron_barrier_with_HSE06_edges_eV": 0.21, "ceramic_HSE06_gap_on_its_mesh_eV": 2.56, "barrier_range_over_the_middle_atoms_eV": 0.14, "barrier_definition": "The bulk's HSE06 conduction edge, lined up on the electrostatic potential at the slab's middle atoms, less the slab's r²SCAN+rVV10 Fermi level. The range is the span of those atoms' line-ups. That span is between single sites of a thin, relaxed slab, and isn't the mean's error. In 173 test designs the innermost atoms alone moved the mean by at most about 0.25 eV.", "bulk_HSE06_and_r2SCAN_edges_seconds_on_16_CPUs": 14, "structure_relaxed_by_PET_MAD": {"cell_angstrom": [[-5.586, 5.195, 0.0], [-5.586, -5.195, 0.0], [0.0, 0.0, 26.45]], "elements": ["Zn", "Zn", "Zn", "Zn", "O", "O", "O", "O", "Zn", "Zn", "Zn", "Zn", "O", "O", "O", "O", "Zn", "Zn", "Zn", "Zn", "O", "O", "O", "O", "Zn", "Zn", "O", "O", "Zn", "Zn", "O", "O", "Zn", "Zn", "O", "O", "Zn", "Zn", "O", "O", "Zn", "Zn", "Zn", "Zn", "O", "O", "O", "O", "Cu", "Cu", "Cu", "Cu", "Cu", "Cu", "Cu", "Cu", "Cu", "Cu", "Cu", "Cu", "Cu", "Cu", "Cu", "Cu", "Cu", "Cu", "Cu", "Cu", "Cu", "Cu", "Cu", "Cu", "Cu", "Cu", "Cu", "Cu", "Cu", "Cu", "Cu", "Cu", "Cu", "Cu", "Cu", "Cu"], "positions_angstrom": [[-9.097, -0.114, 5.737], [-3.511, -0.114, 5.737], [-7.66, -2.711, 5.732], [-7.66, 2.484, 5.732], [-3.763, 3.254, 5.5], [-3.763, -1.941, 5.5], [-1.825, 0.658, 5.5], [-7.411, 0.658, 5.5], [-6.493, 0.022, 7.08], [-0.907, 0.022, 7.08], [-4.68, 2.621, 7.082], [-4.68, -2.575, 7.082], [-6.534, -1.95, 7.118], [-6.534, 3.245, 7.118], [-4.639, 0.648, 7.119], [-10.225, 0.648, 7.119], [-9.31, -0.002, 8.748], [-3.724, -0.002, 8.748], [-7.448, -2.6, 8.748], [-7.448, 2.596, 8.748], [-3.724, 3.222, 8.748], [-3.724, -1.973, 8.748], [-1.862, 0.624, 8.748], [-7.448, 0.624, 8.748], [-6.511, -0.0, 10.344], [-0.929, -0.016, 10.341], [-6.492, -1.977, 10.355], [-6.53, 3.205, 10.387], [-4.666, 2.579, 10.336], [-4.628, -2.598, 10.36], [-4.639, 0.602, 10.393], [-10.24, 0.622, 10.381], [-9.31, 0.004, 11.986], [-3.724, -0.029, 12.019], [-3.676, 3.23, 11.921], [-3.728, -2.013, 12.045], [-7.42, -2.622, 11.942], [-7.428, 2.598, 12.034], [-1.854, 0.598, 11.997], [-7.453, 0.626, 11.981], [-6.542, 0.044, 13.566], [-0.944, -0.049, 13.567], [-4.473, 2.634, 13.548], [-4.707, -2.643, 13.598], [-6.563, -1.963, 13.575], [-6.383, 3.197, 13.575], [-4.647, 0.645, 13.602], [-10.223, 0.544, 13.662], [-11.308, 1.194, 15.657], [-9.366, 2.891, 15.816], [-13.216, -0.514, 15.731], [-9.466, -0.552, 15.341], [-7.59, 1.082, 15.667], [-11.486, -2.285, 15.545], [-13.214, 2.87, 15.295], [-11.257, 4.542, 15.727], [-15.051, 1.106, 15.448], [-13.207, 1.271, 17.314], [-11.297, 2.857, 17.425], [-9.44, 4.686, 17.422], [-11.306, -0.583, 17.366], [-9.433, 1.062, 17.381], [-7.554, 2.87, 17.428], [-9.477, -2.28, 17.184], [-7.604, -0.676, 17.317], [-5.712, 1.179, 17.356], [-11.302, 1.152, 19.169], [-9.44, 2.884, 19.169], [-13.164, -0.58, 19.169], [-9.44, -0.58, 19.169], [-7.578, 1.152, 19.169], [-11.302, -2.311, 19.169], [-13.164, 2.884, 19.169], [-11.302, 4.616, 19.169], [-15.026, 1.152, 19.169], [-13.164, 1.152, 20.95], [-11.302, 2.884, 20.95], [-9.44, 4.616, 20.95], [-11.302, -0.58, 20.95], [-9.44, 1.152, 20.95], [-7.578, 2.884, 20.95], [-9.44, -2.311, 20.95], [-7.578, -0.58, 20.95], [-5.716, 1.152, 20.95]]}, "structure_relaxed_by_DFT": {"cell_angstrom": [[-5.586, 5.195, 0.0], [-5.586, -5.195, 0.0], [0.0, 0.0, 26.45]], "elements": ["Zn", "Zn", "Zn", "Zn", "O", "O", "O", "O", "Zn", "Zn", "Zn", "Zn", "O", "O", "O", "O", "Zn", "Zn", "Zn", "Zn", "O", "O", "O", "O", "Zn", "Zn", "O", "O", "Zn", "Zn", "O", "O", "Zn", "Zn", "O", "O", "Zn", "Zn", "O", "O", "Zn", "Zn", "Zn", "Zn", "O", "O", "O", "O", "Cu", "Cu", "Cu", "Cu", "Cu", "Cu", "Cu", "Cu", "Cu", "Cu", "Cu", "Cu", "Cu", "Cu", "Cu", "Cu", "Cu", "Cu", "Cu", "Cu", "Cu", "Cu", "Cu", "Cu", "Cu", "Cu", "Cu", "Cu", "Cu", "Cu", "Cu", "Cu", "Cu", "Cu", "Cu", "Cu"], "positions_angstrom": [[-9.097, -0.114, 5.737], [-3.511, -0.114, 5.737], [-7.66, -2.711, 5.732], [-7.66, 2.484, 5.732], [-3.763, 3.254, 5.5], [-3.763, -1.941, 5.5], [-1.825, 0.658, 5.5], [-7.411, 0.658, 5.5], [-6.493, 0.022, 7.08], [-0.907, 0.022, 7.08], [-4.68, 2.621, 7.082], [-4.68, -2.575, 7.082], [-6.534, -1.95, 7.118], [-6.534, 3.245, 7.118], [-4.639, 0.648, 7.119], [-10.225, 0.648, 7.119], [-9.31, -0.002, 8.748], [-3.724, -0.002, 8.748], [-7.448, -2.6, 8.748], [-7.448, 2.596, 8.748], [-3.724, 3.222, 8.748], [-3.724, -1.973, 8.748], [-1.862, 0.624, 8.748], [-7.448, 0.624, 8.748], [-6.505, 0.001, 10.35], [-0.922, -0.016, 10.344], [-6.485, -1.971, 10.333], [-6.523, 3.211, 10.364], [-4.661, 2.581, 10.353], [-4.624, -2.594, 10.368], [-4.634, 0.607, 10.375], [-10.237, 0.629, 10.363], [-9.306, 0.023, 11.982], [-3.715, -0.015, 12.017], [-3.655, 3.25, 11.901], [-3.713, -1.996, 12.023], [-7.4, -2.606, 11.944], [-7.412, 2.609, 12.034], [-1.845, 0.614, 11.973], [-7.447, 0.642, 11.959], [-6.536, 0.085, 13.561], [-0.941, -0.038, 13.556], [-4.405, 2.68, 13.574], [-4.691, -2.622, 13.589], [-6.54, -1.926, 13.552], [-6.328, 3.22, 13.52], [-4.646, 0.696, 13.558], [-10.226, 0.568, 13.636], [-11.34, 1.212, 15.626], [-9.374, 2.892, 15.794], [-13.23, -0.528, 15.696], [-9.482, -0.542, 15.316], [-7.604, 1.089, 15.636], [-11.506, -2.294, 15.502], [-13.246, 2.894, 15.263], [-11.27, 4.533, 15.698], [-15.053, 1.086, 15.424], [-13.224, 1.258, 17.269], [-11.313, 2.858, 17.383], [-9.453, 4.674, 17.382], [-11.318, -0.582, 17.309], [-9.453, 1.069, 17.338], [-7.564, 2.868, 17.387], [-9.494, -2.282, 17.14], [-7.622, -0.665, 17.276], [-5.725, 1.172, 17.304], [-11.316, 1.149, 19.1], [-9.454, 2.881, 19.1], [-13.178, -0.582, 19.1], [-9.454, -0.582, 19.1], [-7.592, 1.149, 19.1], [-11.316, -2.314, 19.1], [-13.178, 2.881, 19.1], [-11.316, 4.613, 19.1], [-15.04, 1.149, 19.1], [-13.178, 1.149, 20.88], [-11.316, 2.881, 20.88], [-9.454, 4.613, 20.88], [-11.316, -0.582, 20.88], [-9.454, 1.149, 20.88], [-7.592, 2.881, 20.88], [-9.454, -2.314, 20.88], [-7.592, -0.582, 20.88], [-5.73, 1.149, 20.88]]}, "run_times": ["search of a film's placings with PET-MAD (84 atoms): 56 s on 16 vCPUs (AMD EPYC).", "r²SCAN+rVV10 relaxation of a slab, 5 runs (36 to 84 atoms): 21 to 513 s each on 16 vCPUs (AMD EPYC, Intel Xeon).", "r²SCAN+rVV10 levels of a slab (84 atoms): 93 s on 16 vCPUs (AMD EPYC)."]}